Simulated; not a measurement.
{"material": "amorphous Al₀.₈Si₀.₂O₁.₆ on monolayer WSe₂", "family": "amorphous insulators on monolayer channels", "design": {"channel": "WSe2", "host": "Al", "guest": "Si", "share": 0.2, "nitrogen": 0}, "what": "one periodic stack of amorphous Al₀.₈Si₀.₂O₁.₆ and monolayer WSe₂, with two interfaces", "formula": "Al44W12H8O92Se24Si11", "method": "A stack is periodic, with one perfect trigonal prismatic sheet of 12 formula units between the two faces of a film of the insulator. The film was melted and quenched alone by the learned potential PET-MAD, with every mass set to 25 u, and four hydrogens on each face, which extra anions balance (two H₂O in an oxide). Restraints kept it within 21 Å, the anions apart, and each hydrogen on an anion near its face. That potential, with D3's dispersion, laid the sheet on the film and set the stack's height. Then r²SCAN+rVV10 relaxed its atoms for up to about eight steps at Γ, and r²SCAN at one other k-point lined up the sheet and the film's middle by the potentials at their atoms. The insulator's edges are medians over 6 cells of the glass alone, which PET-MAD quenched and r²SCAN relaxed. They are from PBE0 with 1/ε∞ of exact exchange, in one snapshot of PET-MAD's zero-point and 300 K vibrations. The sheet is cut from the 2H crystal, as r²SCAN+rVV10 relaxes that. Its edges are the free sheet's in HSE06, each moved as spin–orbit coupling moves r²SCAN's. The code is our DFT code, but for the crystal, the spin–orbit shifts and the glass's ε∞, which are VASP's.", "check_against_measurements": {"summary": "This method failed its check, against 20 barriers for holes by photoemission on MoS₂ and WS₂ of one or more layers. A change of insulator was 1.31 eV off (root mean square), where 0.5 was allowed and predicting no change gives 1.28. The values were 1.0 eV off, and the worst, one each of TiO₂ and ZnO, 2.5 eV. Three changes of channel on silica were 0.95 eV off, against 0.57. Six conduction edges by internal photoemission were from 0.4 eV too low to 1.4 eV too high. These figures are from before hydrogen was tethered to the anions in the melt. The channel's gap, which the barrier for electrons subtracts, is unchecked, as are the density, the permittivity and the bonds.", "properties": {}}, "caveats": ["The barriers rest on the dipoles of the film's faces, which the potential and the assumed amount of hydrogen set, and the standard errors leave that out. The potential feels no long-range field, and nothing keeps a film unpolarised. So a stack's barriers are for the film's middle, between faces whose own can differ by 2 eV. An insulator that is grown on a sheet may meet it quite differently, and its screening of the sheet's gap isn't included.", "A stack has a gap if r²SCAN gives it over 0.3 eV at its one k-point. The others are averaged in, and the mean is unsound if they are the majority.", "By our own rule, a cell is partly crystallised if its cations' strongest Bragg peak is over half a perfect crystal's. Glassy ones have 0.15 to 0.4 of it, and some lie between.", "The hybrid's gaps of these glasses can miss those of real films by about 2 eV either way. Silica's is 9.9 eV against a measured 8.9 (Afanas'ev and Stesmans, 2000).", "The quick quench leaves defects in some films, such as molecules of water, or silicon with under four anions."], "this_stack": {"electron_barrier_ev": 1.33, "hole_barrier_ev": 4.438, "r2scan_gap_at_one_k_point_ev": 2.252}, "mean_of_all_stacks": {"electron_barrier_ev": 1.644, "hole_barrier_ev": 4.126, "percent_with_a_gap": 100.0}, "partly_crystallised": false, "strongest_bragg_peak_of_the_cations": 0.204, "closest_pair_across_without_hydrogen": {"atoms": "Se–O", "angstrom": 3.04}, "hydrogens_on_no_anion": 0, "oxygens_with_two_or_more_hydrogens": 1, "silicons_with_under_four_anions": 0, "quench_ps": 13.8, "structure_from_learned_potential": {"lattice_angstrom": [[11.424, 0.0, 0.0], [-5.712, 9.894, 0.0], [0.0, 0.0, 26.678]], "sites_fractional": [["W", 0.1764, 0.6537, 0.0565], ["Se", 0.8426, 0.3207, 0.9938], ["Se", 0.8426, 0.3213, 0.1189], ["W", 0.344, 0.9876, 0.057], ["Se", 0.0093, 0.6544, 0.9948], ["Se", 0.0094, 0.6542, 0.1186], ["W", 0.1766, 0.1535, 0.0558], ["Se", 0.8447, 0.8227, 0.9938], ["Se", 0.8429, 0.8211, 0.1179], ["W", 0.3426, 0.4867, 0.0556], ["Se", 0.0097, 0.1555, 0.9943], ["Se", 0.0107, 0.1548, 0.1185], ["W", 0.51, 0.8219, 0.0562], ["Se", 0.1756, 0.4872, 0.9938], ["Se", 0.1773, 0.4872, 0.1184], ["W", 0.51, 0.3209, 0.0554], ["Se", 0.1783, 0.9868, 0.9946], ["Se", 0.1766, 0.9882, 0.1189], ["W", 0.6768, 0.6544, 0.0554], ["Se", 0.3425, 0.3199, 0.9929], ["Se", 0.343, 0.3197, 0.1172], ["W", 0.8432, 0.9886, 0.0563], ["Se", 0.5094, 0.6549, 0.9935], ["Se", 0.5099, 0.6541, 0.1175], ["W", 0.6761, 0.1546, 0.0565], ["Se", 0.3426, 0.8209, 0.9943], ["Se", 0.3431, 0.8201, 0.119], ["W", 0.8419, 0.4869, 0.0562], ["Se", 0.5095, 0.1531, 0.9937], ["Se", 0.5099, 0.1558, 0.1189], ["W", 0.0106, 0.8218, 0.0564], ["Se", 0.6769, 0.4877, 0.9931], ["Se", 0.6752, 0.4879, 0.118], ["W", 0.009, 0.3214, 0.0565], ["Se", 0.6768, 0.9885, 0.9938], ["Se", 0.6765, 0.988, 0.1187], ["Si", 0.5654, 0.3669, 0.577], ["O", 0.8061, 0.8885, 0.8388], ["Al", 0.9338, 0.0496, 0.3895], ["O", 0.4025, 0.8044, 0.6454], ["Si", 0.5771, 0.6864, 0.7221], ["Si", 0.872, 0.2617, 0.6444], ["Al", 0.1507, 0.3129, 0.8159], ["O", 0.8282, 0.8383, 0.2382], ["O", 0.7978, 0.9984, 0.7519], ["Al", 0.2982, 0.2627, 0.754], ["O", 0.0697, 0.5401, 0.4959], ["Al", 0.321, 0.6882, 0.3684], ["O", 0.0144, 0.8418, 0.7314], ["O", 0.3509, 0.3299, 0.3888], ["Si", 0.5184, 0.7765, 0.6267], ["Si", 0.1683, 0.9284, 0.7566], ["Al", 0.5547, 0.4084, 0.7183], ["O", 0.0943, 0.1251, 0.4076], ["Si", 0.8541, 0.7921, 0.4567], ["O", 0.1185, 0.7772, 0.6401], ["O", 0.199, 0.0692, 0.3248], ["O", 0.2728, 0.0924, 0.5258], ["O", 0.5101, 0.9578, 0.4149], ["O", 0.1431, 0.9389, 0.8143], ["O", 0.5322, 0.2005, 0.4651], ["O", 0.9418, 0.5773, 0.5856], ["Si", 0.0972, 0.1067, 0.2923], ["O", 0.8509, 0.4198, 0.8434], ["O", 0.1676, 0.2663, 0.2873], ["O", 0.6058, 0.8857, 0.4814], ["O", 0.6664, 0.9565, 0.2603], ["O", 0.2457, 0.4128, 0.6474], ["Al", 0.7867, 0.9809, 0.6886], ["O", 0.3316, 0.4419, 0.2098], ["O", 0.8037, 0.2575, 0.7578], ["O", 0.1216, 0.6305, 0.8834], ["O", 0.259, 0.0866, 0.734], ["Al", 0.6429, 0.5668, 0.4868], ["Al", 0.8778, 0.6471, 0.7515], ["O", 0.454, 0.6725, 0.7543], ["O", 0.1758, 0.5876, 0.6979], ["O", 0.4327, 0.6276, 0.3897], ["Al", 0.7074, 0.8767, 0.5297], ["O", 0.2239, 0.6129, 0.8005], ["O", 0.9667, 0.8315, 0.5973], ["Al", 0.2482, 0.1421, 0.3915], ["O", 0.1128, 0.1531, 0.5967], ["O", 0.184, 0.5731, 0.3363], ["Al", 0.0164, 0.4842, 0.3449], ["Al", 0.4123, 0.4493, 0.6422], ["O", 0.3835, 0.7282, 0.8723], ["O", 0.0819, 0.045, 0.9033], ["O", 0.3436, 0.6717, 0.5085], ["O", 0.3748, 0.9434, 0.5033], ["O", 0.4564, 0.511, 0.3067], ["O", 0.7875, 0.111, 0.8411], ["O", 0.8177, 0.3647, 0.6637], ["Si", 0.0487, 0.7494, 0.583], ["O", 0.7706, 0.1048, 0.6538], ["O", 0.1951, 0.3424, 0.7493], ["Al", 0.3338, 0.3792, 0.2682], ["Al", 0.1769, 0.6787, 0.7522], ["O", 0.9208, 0.3109, 0.336], ["Si", 0.2106, 0.5855, 0.468], ["O", 0.7222, 0.4591, 0.7489], ["O", 0.4172, 0.0058, 0.2782], ["O", 0.131, 0.8022, 0.5341], ["O", 0.622, 0.8081, 0.6772], ["Al", 0.4267, 0.844, 0.4724], ["Al", 0.9682, 0.8211, 0.6668], ["O", 0.8113, 0.1065, 0.4006], ["Al", 0.4839, 0.3707, 0.3429], ["O", 0.2769, 0.723, 0.4304], ["O", 0.4174, 0.2821, 0.2822], ["O", 0.7833, 0.6262, 0.4412], ["O", 0.8166, 0.6444, 0.8167], ["O", 0.3814, 0.3073, 0.6877], ["O", 0.2738, 0.0204, 0.4282], ["Si", 0.843, 0.0273, 0.8103], ["O", 0.9069, 0.9456, 0.6594], ["Al", 0.31, 0.5768, 0.5639], ["Al", 0.7828, 0.9063, 0.2879], ["O", 0.5409, 0.5508, 0.6884], ["O", 0.0105, 0.8706, 0.4684], ["Al", 0.2284, 0.7103, 0.6474], ["Al", 0.463, 0.4425, 0.8365], ["O", 0.7477, 0.3156, 0.3991], ["Al", 0.1601, 0.4222, 0.7006], ["O", 0.2958, 0.0697, 0.6306], ["Al", 0.3839, 0.6238, 0.8176], ["Al", 0.7198, 0.3094, 0.7226], ["Al", 0.7181, 0.7258, 0.8177], ["O", 0.0778, 0.039, 0.2372], ["O", 0.2467, 0.8497, 0.7395], ["O", 0.2151, 0.4638, 0.4416], ["O", 0.5835, 0.4077, 0.8601], ["O", 0.6873, 0.8013, 0.3346], ["O", 0.8637, 0.643, 0.6803], ["O", 0.2522, 0.2213, 0.8197], ["Si", 0.7809, 0.2195, 0.3656], ["Al", 0.4452, 0.1168, 0.5169], ["O", 0.1873, 0.61, 0.5939], ["Al", 0.1085, 0.3065, 0.6047], ["Al", 0.5336, 0.9647, 0.3006], ["O", 0.4626, 0.3935, 0.7729], ["Al", 0.7789, 0.4873, 0.3913], ["O", 0.865, 0.9993, 0.5482], ["O", 0.4468, 0.6134, 0.6074], ["O", 0.6431, 0.4346, 0.6306], ["O", 0.94, 0.0319, 0.3196], ["Al", 0.367, 0.47, 0.4243], ["O", 0.6553, 0.1054, 0.3343], ["Al", 0.5224, 0.6733, 0.3326], ["O", 0.4506, 0.7927, 0.3237], ["Al", 0.0427, 0.4866, 0.5577], ["O", 0.4799, 0.5095, 0.4727], ["O", 0.5494, 0.6281, 0.8375], ["Al", 0.8518, 0.2732, 0.8193], ["O", 0.8157, 0.8951, 0.4234], ["O", 0.0318, 0.3669, 0.8254], ["O", 0.5314, 0.2146, 0.5698], ["O", 0.0131, 0.2936, 0.6708], ["Al", 0.4593, 0.092, 0.4159], ["O", 0.9417, 0.3205, 0.5888], ["O", 0.0073, 0.6081, 0.7727], ["Al", 0.119, 0.0634, 0.8408], ["O", 0.1756, 0.4136, 0.5527], ["Al", 0.0462, 0.5324, 0.83], ["Al", 0.9596, 0.9892, 0.5941], ["O", 0.9388, 0.5671, 0.3665], ["O", 0.3092, 0.4527, 0.8413], ["Al", 0.7332, 0.4693, 0.8297], ["O", 0.5478, 0.2367, 0.7078], ["O", 0.643, 0.4769, 0.3615], ["O", 0.439, 0.1745, 0.3625], ["Al", 0.2739, 0.1609, 0.5838], ["O", 0.7138, 0.7183, 0.7502], ["Al", 0.668, 0.9532, 0.4215], ["O", 0.0116, 0.1214, 0.8124], ["O", 0.7409, 0.7491, 0.5047], ["O", 0.6546, 0.4751, 0.5361], ["Al", 0.3705, 0.115, 0.3018], ["O", 0.608, 0.8578, 0.5814], ["Al", 0.8191, 0.5129, 0.6358], ["Al", 0.3804, 0.1483, 0.6828], ["O", 0.4093, 0.3471, 0.589], ["Al", 0.187, 0.9353, 0.4869], ["H", 0.9968, 0.9506, 0.2318], ["H", 0.6762, 0.9814, 0.2254], ["H", 0.4135, 0.5198, 0.199], ["H", 0.799, 0.7439, 0.2397], ["H", 0.4319, 0.7311, 0.9024], ["H", 0.0718, 0.6346, 0.9118], ["H", 0.9875, 0.9871, 0.9102], ["H", 0.2855, 0.6993, 0.8812]]}, "structure_after_r2scan": {"lattice_angstrom": [[11.424, 0.0, 0.0], [-5.712, 9.894, 0.0], [0.0, 0.0, 26.678]], "sites_fractional": [["W", 0.1976, 0.6693, 0.0583], ["Se", 0.8636, 0.3364, 0.9958], ["Se", 0.8636, 0.3369, 0.1213], ["W", 0.3639, 0.0032, 0.0587], ["Se", 0.03, 0.6703, 0.9965], ["Se", 0.0307, 0.67, 0.1208], ["W", 0.1972, 0.1695, 0.0581], ["Se", 0.8646, 0.8376, 0.9959], ["Se", 0.8641, 0.8367, 0.1211], ["W", 0.3628, 0.502, 0.0581], ["Se", 0.0303, 0.1716, 0.9964], ["Se", 0.0315, 0.1709, 0.1213], ["W", 0.5304, 0.8367, 0.0585], ["Se", 0.1966, 0.5026, 0.9955], ["Se", 0.1977, 0.5035, 0.1212], ["W", 0.5304, 0.3366, 0.0577], ["Se", 0.1987, 0.0036, 0.9959], ["Se", 0.1977, 0.004, 0.1214], ["W", 0.6979, 0.6702, 0.0582], ["Se", 0.3631, 0.3358, 0.995], ["Se", 0.364, 0.3356, 0.1204], ["W", 0.8642, 0.0039, 0.0587], ["Se", 0.5302, 0.6697, 0.9957], ["Se", 0.5304, 0.6692, 0.1205], ["W", 0.6972, 0.1701, 0.0586], ["Se", 0.3639, 0.8367, 0.9959], ["Se", 0.3636, 0.8361, 0.1212], ["W", 0.863, 0.5026, 0.0585], ["Se", 0.5305, 0.1692, 0.9956], ["Se", 0.5305, 0.1708, 0.121], ["W", 0.0315, 0.8382, 0.0585], ["Se", 0.6979, 0.5037, 0.9954], ["Se", 0.6963, 0.5029, 0.1208], ["W", 0.0305, 0.3376, 0.0588], ["Se", 0.6975, 0.0036, 0.996], ["Se", 0.6969, 0.0031, 0.1213], ["Si", 0.5587, 0.3566, 0.5763], ["O", 0.8001, 0.8868, 0.8329], ["Al", 0.9402, 0.0417, 0.3999], ["O", 0.4038, 0.7958, 0.6359], ["Si", 0.571, 0.6852, 0.7169], ["Si", 0.8752, 0.2628, 0.6433], ["Al", 0.1456, 0.3134, 0.8135], ["O", 0.7823, 0.7989, 0.2663], ["O", 0.7853, 0.997, 0.7472], ["Al", 0.2943, 0.2578, 0.755], ["O", 0.0542, 0.5251, 0.4954], ["Al", 0.2999, 0.6869, 0.3657], ["O", 0.0095, 0.8487, 0.7295], ["O", 0.351, 0.3373, 0.3892], ["Si", 0.5182, 0.7655, 0.6175], ["Si", 0.1598, 0.9259, 0.7571], ["Al", 0.5453, 0.4028, 0.7153], ["O", 0.1029, 0.1359, 0.415], ["Si", 0.867, 0.7718, 0.4568], ["O", 0.1281, 0.7604, 0.6408], ["O", 0.1957, 0.0753, 0.3265], ["O", 0.2765, 0.0803, 0.5268], ["O", 0.4746, 0.9383, 0.4093], ["O", 0.1292, 0.9351, 0.8144], ["O", 0.5304, 0.1872, 0.4652], ["O", 0.9378, 0.5774, 0.5863], ["Si", 0.0904, 0.1133, 0.2971], ["O", 0.8478, 0.4219, 0.8456], ["O", 0.1652, 0.2725, 0.2895], ["O", 0.6016, 0.8751, 0.4667], ["O", 0.6705, 0.9665, 0.2662], ["O", 0.2275, 0.3931, 0.6424], ["Al", 0.7742, 0.9824, 0.6838], ["O", 0.336, 0.4623, 0.2164], ["O", 0.7887, 0.2596, 0.7583], ["O", 0.1207, 0.6384, 0.8785], ["O", 0.2555, 0.0849, 0.7357], ["Al", 0.638, 0.5578, 0.4841], ["Al", 0.8627, 0.6304, 0.748], ["O", 0.4534, 0.6802, 0.7503], ["O", 0.1809, 0.5814, 0.6945], ["O", 0.4155, 0.6353, 0.3912], ["Al", 0.7033, 0.8685, 0.5166], ["O", 0.2169, 0.6088, 0.796], ["O", 0.9795, 0.8385, 0.6001], ["Al", 0.2506, 0.1466, 0.3949], ["O", 0.1039, 0.1414, 0.5909], ["O", 0.1776, 0.5626, 0.3305], ["Al", 0.0133, 0.4678, 0.3442], ["Al", 0.3984, 0.4365, 0.6395], ["O", 0.3823, 0.7368, 0.8652], ["O", 0.0658, 0.0419, 0.9026], ["O", 0.3327, 0.6633, 0.5018], ["O", 0.3757, 0.9329, 0.5016], ["O", 0.4651, 0.5262, 0.3123], ["O", 0.7805, 0.109, 0.8379], ["O", 0.8114, 0.361, 0.6584], ["Si", 0.0577, 0.7525, 0.5875], ["O", 0.7646, 0.1051, 0.6467], ["O", 0.1963, 0.341, 0.7476], ["Al", 0.3339, 0.3922, 0.2733], ["Al", 0.1696, 0.6739, 0.747], ["O", 0.9178, 0.2935, 0.3382], ["Si", 0.1919, 0.5771, 0.4643], ["O", 0.7169, 0.4603, 0.7348], ["O", 0.4292, 0.0274, 0.2807], ["O", 0.146, 0.7936, 0.5398], ["O", 0.6182, 0.8026, 0.6698], ["Al", 0.4191, 0.8308, 0.4668], ["Al", 0.9479, 0.8278, 0.6682], ["O", 0.8141, 0.095, 0.4092], ["Al", 0.4878, 0.3821, 0.3457], ["O", 0.2472, 0.7132, 0.4274], ["O", 0.417, 0.2942, 0.2862], ["O", 0.7881, 0.6031, 0.4436], ["O", 0.8022, 0.6338, 0.8133], ["O", 0.3727, 0.3012, 0.6872], ["O", 0.2657, 0.0149, 0.4297], ["Si", 0.8348, 0.0267, 0.8055], ["O", 0.8909, 0.9451, 0.6538], ["Al", 0.3127, 0.5613, 0.5543], ["Al", 0.7767, 0.9187, 0.3032], ["O", 0.5245, 0.5434, 0.6864], ["O", 0.0173, 0.8394, 0.4759], ["Al", 0.2325, 0.6908, 0.6408], ["Al", 0.4586, 0.4442, 0.8354], ["O", 0.7568, 0.3079, 0.4051], ["Al", 0.1528, 0.4107, 0.6978], ["O", 0.2812, 0.059, 0.6316], ["Al", 0.3796, 0.6255, 0.813], ["Al", 0.7106, 0.305, 0.7176], ["Al", 0.7114, 0.7245, 0.8119], ["O", 0.0487, 0.0378, 0.2427], ["O", 0.2383, 0.8469, 0.7419], ["O", 0.1971, 0.4574, 0.4362], ["O", 0.5758, 0.4145, 0.8663], ["O", 0.6621, 0.8435, 0.3542], ["O", 0.8621, 0.6501, 0.677], ["O", 0.2422, 0.2188, 0.8203], ["Si", 0.7898, 0.2087, 0.3744], ["Al", 0.4483, 0.1062, 0.5182], ["O", 0.1855, 0.5832, 0.5887], ["Al", 0.1166, 0.303, 0.59], ["Al", 0.5292, 0.9668, 0.3024], ["O", 0.4618, 0.385, 0.7732], ["Al", 0.7835, 0.4765, 0.3947], ["O", 0.859, 0.9877, 0.5399], ["O", 0.4419, 0.5995, 0.6023], ["O", 0.6369, 0.434, 0.6285], ["O", 0.9399, 0.039, 0.3288], ["Al", 0.3563, 0.4733, 0.4237], ["O", 0.6549, 0.0788, 0.3476], ["Al", 0.5118, 0.6871, 0.3365], ["O", 0.4314, 0.7898, 0.3197], ["Al", 0.0266, 0.4947, 0.5581], ["O", 0.4784, 0.5177, 0.4694], ["O", 0.5444, 0.6286, 0.8323], ["Al", 0.8435, 0.2736, 0.8185], ["O", 0.8527, 0.8718, 0.4179], ["O", 0.0245, 0.3655, 0.8231], ["O", 0.5348, 0.2068, 0.5706], ["O", 0.9929, 0.2877, 0.6807], ["Al", 0.444, 0.0804, 0.4168], ["O", 0.961, 0.3252, 0.5888], ["O", 0.9985, 0.6008, 0.7682], ["Al", 0.1052, 0.0602, 0.8402], ["O", 0.2093, 0.3954, 0.5405], ["Al", 0.045, 0.5332, 0.827], ["Al", 0.9502, 0.9818, 0.5882], ["O", 0.9402, 0.5532, 0.367], ["O", 0.3052, 0.455, 0.8378], ["Al", 0.7343, 0.4785, 0.8448], ["O", 0.5383, 0.2279, 0.7045], ["O", 0.6504, 0.4675, 0.3627], ["O", 0.431, 0.175, 0.3661], ["Al", 0.2658, 0.148, 0.583], ["O", 0.7092, 0.717, 0.7446], ["Al", 0.6392, 0.9482, 0.4032], ["O", 0.0031, 0.12, 0.8079], ["O", 0.7424, 0.738, 0.5], ["O", 0.6401, 0.4611, 0.5333], ["Al", 0.3692, 0.1263, 0.3043], ["O", 0.6008, 0.8382, 0.5694], ["Al", 0.8118, 0.5126, 0.636], ["Al", 0.37, 0.1403, 0.6827], ["O", 0.4017, 0.3307, 0.5887], ["Al", 0.1947, 0.9214, 0.4894], ["H", 0.9837, 0.9419, 0.2422], ["H", 0.6716, 0.9618, 0.2301], ["H", 0.4165, 0.5446, 0.2076], ["H", 0.7905, 0.7248, 0.279], ["H", 0.4377, 0.7556, 0.8947], ["H", 0.0764, 0.6462, 0.9079], ["H", 0.9705, 0.9934, 0.9097], ["H", 0.2861, 0.7114, 0.875]]}, "definitions": "The barrier for holes is the channel's valence edge less the insulator's, and that for electrons is the insulator's conduction edge less the channel's. By our own rule, the glass's valence edge passes over one filled level for every 20 anions, which in oxides usually puts it 0.2 to 0.7 eV under the highest, and with nitrogen can put it further. Its conduction edge passes over up to as many empty levels that are spread over fewer than ten atoms.", "run_times": ["r²SCAN and HSE06 on the channel in our DFT code, 2 runs (3 to 12 atoms): 24 to 45 s each on 16 vCPUs (AMD EPYC, Intel Xeon).", "melt, quench and vibrations of the glass with PET-MAD, 6 runs (117 atoms): 1,820 to 1,961 s each on 4 vCPUs (AMD EPYC).", "r²SCAN relaxation of the glass in our DFT code, 6 runs (117 atoms): 81 to 266 s each on 16 vCPUs (AMD EPYC).", "levels of the glass in our DFT code, once with HSE06 and twice with dielectric-dependent PBE0, 6 runs (117 atoms): 115 to 319 s each on 16 vCPUs (AMD EPYC).", "melt and quench of the film with PET-MAD, 16 runs (155 atoms): 1,679 to 3,395 s each on 4 vCPUs (AMD EPYC, Intel Xeon).", "relaxation of the sheet on the film with PET-MAD and D3, 16 runs (191 atoms): 512 to 1,064 s each on 4 vCPUs (AMD EPYC).", "r²SCAN+rVV10 relaxation of the stack in our DFT code, 16 runs (191 atoms): 76 to 175 s each on 16 vCPUs (AMD EPYC, Intel Xeon)."]}